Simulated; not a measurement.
{"material": "R-3m Ti₅Al₂C₃(0001) on I4/mmm Pt₂Si(101)", "family": "joints between two conductors", "design": {"substrate": "Pt2Si", "film": "Ti5Al2C3", "fit": 1}, "method": "One abrupt interface between two stoichiometric slabs in vacuum, at 0 K, with the film strained to the substrate. Indices are on the axes of each space group's standard setting. Each crystal was relaxed beforehand in r²SCAN+rVV10 in VASP. The learned potential PET-MAD ranked its faces and endings, and with D3 chose the arrangement, and but for magnetic metals and some other magnets set the film's thinning and inner displacements and each slab's far face, which DFT holds as they are. r²SCAN+rVV10 in our DFT code (PAW, 480 eV, dipole correction) relaxed up to 6 Å on each side of the interface, and the same atoms of each slab alone, for up to three pairs of endings. The values are those of the pair with the highest work of separation less the cost of its two cuts, which is the potential's less what the bare slabs gain in DFT.", "check_against_measurements": {"summary": "The works were compared with published values for 30 pairs. The 6 pairs of solid elements, whose values rest on estimated surface energies, were 0.27 J/m² off (root mean square), but the 24 of a metal on a carbide, nitride or boride, mostly measured as liquid drops and then raised by 28% (the median by which the solid metals' calculated surface energies exceed their liquids' measured surface tensions), were 1.3 J/m² too high on average, and their differences hardly beat predicting none (1.15 against 1.26 J/m²). The work functions of 41 faces, nearly all of elements, were 0.31 eV off, and 0.11 eV too low on average. Works between other compounds, and the distance, are unchecked. About a fifth of the library was added after this comparison: most of its magnets, ordered alloys and semimetals, every crystal of over 24 atoms, and those with Pr, Nd or a noble gas.", "properties": {"work of separation": {"bar": "missed, with an error in a change of 1.18 J/m², against a bar of 0.45 and 1.44 for predicting no change", "least_change_taken_as_resolved": "1.45 J/m²"}, "contact potential": {"bar": "missed, with an error in a change of 0.41 eV, against a bar of 0.30 and 0.82 for predicting no change", "least_change_taken_as_resolved": "0.45 eV"}}}, "warnings": ["Nothing tests how far the two crystals would react in time, or whether this interface could be grown. Other faces, endings or oxygen contents can give very different values."], "substrate": {"formula": "Pt2Si", "space_group": "I4/mmm", "lattice_lengths_A": [3.938, 3.938, 5.954], "face": "(101)", "cells_in_the_ending": 1, "outer_planes_before_relaxing": "Pt, Si at 0.8 Å, Pt at 1.6 Å", "on_the_relaxed_bare_face": "each element's outermost atom lies at a depth of 0.0 Å for Pt and 0.5 Å for Si", "bare_work_function_eV": 5.04}, "film": {"formula": "Ti5Al2C3", "space_group": "R-3m", "lattice_lengths_A": [3.061, 3.061, 48.44], "face": "(0001)", "cells_in_the_ending": 1, "outer_planes_before_relaxing": "Ti, C at 1.1 Å, Ti at 2.4 Å", "on_the_relaxed_bare_face": "each element's outermost atom lies at a depth of 0.0 Å for Ti, 1.0 Å for C and 7.0 Å for Al", "note": "The lattice lengths are the unstrained crystal's, and the bare levels the strained film's.", "bare_work_function_eV": 4.83}, "fit": "7 cells of Ti₅Al₂C₃(0001) on 4 of Pt₂Si(101), with [5-4-10] along [010], in 56.2 Å² and 118 atoms; the film is strained by +1.8% and −2.8% in the plane and +0.4% along its normal", "values": {"work_of_separation_J_per_m2": 4.36, "shortest_distance_across_A": 2.44, "contact_potential_eV": -0.21}, "standard_errors": {}, "definitions": {"work_of_separation_J_per_m2": "The energy to part the interface into two relaxed slabs, with the film still strained.", "shortest_distance_across_A": "The shortest distance between an atom of the substrate and one of the film.", "contact_potential_eV": "The film's work function less the substrate's, on the bare faces that join."}, "search": ["the learned potential PET-MAD, with D3's dispersion, relaxed 48 placings of 3 pairs of endings, and has a work of separation of 4.80 J/m² for this one", "Pt₂Si ends, before relaxing and in one cell of its face, in Pt, Si at 0.8 Å, Pt at 1.6 Å", "Ti₅Al₂C₃ ends, before relaxing and in one cell of its face, in Ti, C at 1.1 Å, Ti at 2.4 Å"], "other_endings": ["in the same DFT with Ti₅Al₂C₃ ending in Al, Ti at 2.3 Å, which ranks 1.31 J/m² behind: contact potential −0.66 eV and work of separation 3.07 J/m², with a bare work function of 4.38 eV for Ti₅Al₂C₃ and Al–Pt nearest across (its joined cell's furthest atom, of Al, moved 0.78 Å)", "in the same DFT with Ti₅Al₂C₃ ending in Al, Ti at 2.3 Å, which ranks 1.33 J/m² behind: contact potential −0.76 eV and work of separation 3.05 J/m², with a bare work function of 4.28 eV for Ti₅Al₂C₃ and Al–Pt nearest across (its joined cell's furthest atom, of Al, moved 0.81 Å)"], "bonding": "shortest distance across 2.44 Å (Ti–Pt, the film's atom first); contacts within 1.17 times their covalent radii and 0.7 Å of both atoms' shortest: Ti–Pt 17.8 per nm² at 2.44–3.14 Å, Ti–Si 10.7 per nm² at 2.82–3.15 Å", "structure": {"cell_A": [[7.876, 0.0, 0.0], [3.938, 7.139, 0.0], [0.0, 0.0, 40.32]], "symbols": "Pt Si Pt Pt Si Pt Pt Si Pt Pt Si Pt Pt Si Pt Pt Si Pt Pt Si Pt Pt Si Pt Pt Si Pt Pt Si Pt Pt Si Pt Pt Si Pt Pt Si Pt Pt Si Pt Pt Si Pt Pt Si Pt Al Ti C Ti Al Ti C Ti C Ti Al Ti C Ti Al Ti C Ti C Ti Al Ti C Ti Al Ti C Ti C Ti Al Ti C Ti Al Ti C Ti C Ti Al Ti C Ti Al Ti C Ti C Ti Al Ti C Ti Al Ti C Ti C Ti Al Ti C Ti Al Ti C Ti C Ti", "substrate_atoms": 48, "positions_from_the_learned_potential_A": [[1.97, 1.59, 6.65], [3.94, 0.38, 7.13], [3.94, 2.79, 8.09], [3.94, 0.42, 9.67], [3.94, 2.77, 10.5], [1.97, 1.55, 11.31], [3.94, 2.64, 12.95], [1.98, 1.43, 13.74], [3.92, 0.19, 14.59], [1.97, 1.45, 16.12], [7.87, 0.23, 16.98], [3.93, 2.63, 17.65], [3.94, 5.16, 6.65], [5.91, 3.95, 7.13], [5.91, 6.36, 8.09], [5.91, 3.99, 9.67], [5.91, 6.34, 10.5], [3.94, 5.12, 11.31], [5.91, 6.21, 12.95], [3.95, 4.99, 13.75], [5.92, 3.76, 14.6], [3.98, 4.97, 16.14], [9.81, 3.82, 17.14], [5.91, 6.26, 17.67], [5.9, 1.59, 6.65], [7.87, 0.38, 7.13], [7.87, 2.79, 8.09], [7.88, 0.42, 9.67], [7.88, 2.77, 10.5], [5.91, 1.55, 11.31], [7.88, 2.64, 12.95], [5.89, 1.42, 13.74], [7.87, 0.21, 14.55], [5.87, 1.39, 16.13], [3.96, 0.26, 17.14], [7.84, 2.53, 17.66], [7.87, 5.16, 6.65], [9.84, 3.95, 7.13], [9.84, 6.36, 8.09], [9.84, 3.99, 9.67], [9.84, 6.34, 10.5], [7.88, 5.12, 11.31], [9.84, 6.21, 12.95], [7.87, 4.99, 13.76], [9.85, 3.8, 14.59], [7.87, 4.97, 16.18], [5.93, 3.86, 17.2], [9.89, 6.16, 17.66], [5.52, 7.13, 33.67], [7.22, 6.78, 31.43], [6.1, 5.42, 30.27], [5.54, 7.11, 29.12], [7.24, 6.77, 26.87], [5.54, 7.12, 24.58], [6.09, 5.42, 23.5], [7.2, 6.81, 22.23], [1.57, 0.0, 20.9], [6.08, 5.42, 19.96], [4.95, 4.07, 33.67], [6.65, 3.72, 31.43], [5.53, 2.36, 30.27], [4.98, 4.05, 29.12], [6.67, 3.71, 26.87], [4.98, 4.06, 24.58], [5.53, 2.36, 23.49], [6.64, 3.71, 22.23], [4.94, 4.03, 20.88], [5.54, 2.38, 19.77], [10.58, 6.11, 33.67], [4.4, 5.76, 31.43], [3.28, 4.4, 30.27], [10.6, 6.09, 29.12], [4.42, 5.75, 26.87], [10.6, 6.1, 24.58], [3.28, 4.4, 23.49], [4.38, 5.77, 22.21], [10.59, 6.11, 20.9], [3.27, 4.42, 19.74], [2.14, 3.05, 33.67], [3.84, 2.7, 31.43], [2.72, 1.34, 30.27], [2.16, 3.03, 29.12], [3.86, 2.69, 26.87], [2.17, 3.04, 24.58], [2.72, 1.35, 23.49], [3.84, 2.7, 22.18], [2.18, 3.04, 20.85], [2.69, 1.35, 19.73], [7.77, 5.09, 33.67], [9.47, 4.74, 31.43], [8.35, 3.38, 30.27], [7.79, 5.07, 29.12], [9.49, 4.73, 26.87], [7.79, 5.08, 24.58], [8.35, 3.38, 23.5], [9.49, 4.75, 22.22], [7.78, 5.09, 20.95], [8.33, 3.41, 19.93], [7.2, 2.03, 33.67], [1.03, 1.68, 31.43], [7.78, 0.32, 30.27], [7.23, 2.01, 29.12], [1.05, 1.67, 26.87], [7.23, 2.02, 24.58], [7.78, 0.32, 23.49], [1.04, 1.67, 22.19], [7.22, 2.01, 20.91], [7.77, 0.32, 19.76], [4.39, 1.01, 33.67], [6.09, 0.66, 31.43], [8.91, 6.44, 30.27], [4.42, 0.99, 29.12], [6.11, 0.65, 26.87], [4.42, 1.0, 24.58], [8.91, 6.44, 23.5], [6.1, 0.67, 22.19], [4.39, 1.04, 20.85], [8.86, 6.45, 19.91]], "relaxed_positions_A": [[1.97, 1.59, 6.65], [3.94, 0.38, 7.13], [3.94, 2.79, 8.09], [3.94, 0.42, 9.67], [3.94, 2.77, 10.5], [1.97, 1.55, 11.31], [3.94, 2.64, 12.95], [1.97, 1.44, 13.74], [3.92, 0.2, 14.58], [1.96, 1.46, 16.12], [7.87, 0.23, 16.99], [3.92, 2.64, 17.69], [3.94, 5.16, 6.65], [5.91, 3.95, 7.13], [5.91, 6.36, 8.09], [5.91, 3.99, 9.67], [5.91, 6.34, 10.5], [3.94, 5.12, 11.31], [5.91, 6.21, 12.95], [3.95, 4.98, 13.75], [5.92, 3.76, 14.6], [3.97, 4.98, 16.14], [9.81, 3.82, 17.17], [5.9, 6.26, 17.66], [5.9, 1.59, 6.65], [7.87, 0.38, 7.13], [7.87, 2.79, 8.09], [7.88, 0.42, 9.67], [7.88, 2.77, 10.5], [5.91, 1.55, 11.31], [7.88, 2.64, 12.95], [5.89, 1.42, 13.75], [7.88, 0.22, 14.55], [5.86, 1.4, 16.14], [3.95, 0.27, 17.15], [7.83, 2.53, 17.67], [7.87, 5.16, 6.65], [9.84, 3.95, 7.13], [9.84, 6.36, 8.09], [9.84, 3.99, 9.67], [9.84, 6.34, 10.5], [7.88, 5.12, 11.31], [9.84, 6.21, 12.95], [7.87, 4.99, 13.76], [9.85, 3.81, 14.59], [7.86, 4.98, 16.18], [5.92, 3.86, 17.23], [9.89, 6.17, 17.68], [5.51, 7.14, 33.68], [7.21, 6.79, 31.45], [6.09, 5.42, 30.28], [5.53, 7.12, 29.14], [7.23, 6.78, 26.88], [5.53, 7.12, 24.59], [6.09, 5.43, 23.51], [7.2, 6.81, 22.24], [1.57, 0.0, 20.93], [6.07, 5.44, 19.95], [4.95, 4.08, 33.68], [6.65, 3.73, 31.45], [5.53, 2.36, 30.28], [4.97, 4.06, 29.14], [6.67, 3.72, 26.88], [4.97, 4.06, 24.59], [5.53, 2.37, 23.51], [6.65, 3.72, 22.24], [4.95, 4.04, 20.91], [5.54, 2.39, 19.81], [10.57, 6.12, 33.68], [4.4, 5.77, 31.45], [3.28, 4.4, 30.28], [10.6, 6.1, 29.14], [4.42, 5.76, 26.88], [10.6, 6.1, 24.59], [3.28, 4.41, 23.51], [4.39, 5.78, 22.23], [10.59, 6.12, 20.93], [3.27, 4.42, 19.79], [2.13, 3.06, 33.68], [3.83, 2.71, 31.45], [2.71, 1.34, 30.28], [2.16, 3.04, 29.14], [3.85, 2.7, 26.88], [2.16, 3.04, 24.59], [2.71, 1.36, 23.51], [3.84, 2.71, 22.2], [2.18, 3.05, 20.89], [2.7, 1.35, 19.77], [7.76, 5.1, 33.68], [9.46, 4.75, 31.45], [8.34, 3.38, 30.28], [7.78, 5.08, 29.14], [9.48, 4.74, 26.88], [7.78, 5.08, 24.59], [8.34, 3.39, 23.51], [9.48, 4.76, 22.23], [7.78, 5.1, 20.95], [8.33, 3.41, 19.92], [7.2, 2.04, 33.68], [1.02, 1.69, 31.45], [7.78, 0.33, 30.28], [7.22, 2.02, 29.14], [1.04, 1.68, 26.88], [7.22, 2.02, 24.59], [7.78, 0.34, 23.51], [1.03, 1.69, 22.21], [7.23, 2.02, 20.94], [7.77, 0.34, 19.81], [4.38, 1.02, 33.68], [6.08, 0.67, 31.45], [8.9, 6.44, 30.28], [4.41, 1.0, 29.14], [6.1, 0.66, 26.88], [4.41, 1.01, 24.59], [8.9, 6.46, 23.51], [6.09, 0.68, 22.22], [4.39, 1.04, 20.89], [8.88, 6.46, 19.92]], "largest_force_eV_per_A": 0.011}, "run_times": ["structure search with the learned potential PET-MAD and D3 (118 atoms): 175 s on 16 vCPUs (AMD EPYC).", "r²SCAN+rVV10 relaxation of a slab in our DFT code, 7 runs (48 to 118 atoms): 66 to 481 s each on 16 vCPUs (Intel Xeon).", "r²SCAN+rVV10 single point of a slab in our DFT code, 7 runs (48 to 118 atoms): 113 to 775 s each on 16 vCPUs (Intel Xeon)."]}